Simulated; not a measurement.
{"material": "amorphous Sc₂Zr₂O₇ on GaN", "family": "amorphous insulators on GaN and silicon carbide", "design": {"channel": "GaN", "host": "Sc", "guest": "Zr", "share": 0.5, "nitrogen": 0}, "what": "one periodic stack of amorphous Sc₂Zr₂O₇ and GaN(0001), with two interfaces", "formula": "Ga120Sc20Zr20H18N120O79", "method": "Quenched from the melt with the learned potential PET-MAD, and partly relaxed in r²SCAN with the channel's inner planes held. The barriers use this stack's line-up, HSE06 edges for the channel, and dielectric-dependent PBE0 edges for the vibrating glass. The channel is two mirrored halves, whose backs are capped with hydrogen and face each other across a gap.", "check_against_measurements": {"summary": "Barriers for holes were compared with 18 photoemission values from three groups, mostly of simple oxides on GaN. A change of insulator within one group's values was 0.63 eV off, against 1.03 eV for predicting no change, but among the metal oxides alone it was hardly better than predicting no change. Barriers for electrons failed the same check (1.6 eV off, no better than no change), and oxynitrides, the interface's own dipole and the other properties are unchecked.", "properties": {"barrier for holes": {"bar": "missed, with an error in a change of 0.63 eV, where 0.5 was allowed and predicting no change gives 1.03", "least_change_taken_as_resolved": "0.65 eV"}}, "failed": {"barrier for electrons": "an error in a change of 1.63 eV, against a bar of 0.50 and 1.60 for predicting no change"}}, "known_limit": "Against 12 measured cases on GaN and SiC, ten of this method's conduction edges were within about 0.8 eV, as often high as low. MgO's was about 3 eV too low, and that of an oxide of Al and Ti 1.5 eV too high. So a change in the barrier for electrons between insulators was no better than predicting none.", "caveats": ["By our own rule, a cell is partly crystallised if its cations' strongest Bragg peak is over half a perfect crystal's. Glassy ones have 0.15 to 0.4 of it, and some lie between.", "The hybrid's gaps of these glasses can miss those of real films by about 2 eV either way. Silica's is 9.9 eV against a measured 8.9 (Afanas'ev and Stesmans, 2000), and MgO's barriers on GaN are 2.3 eV for holes and 0.1 for electrons, against a measured 1.2 and 2.8 (Supardan and colleagues, 2019)."], "against_photoemission": "This very pair wasn't compared. In the check's ZrO₂ on GaN, the insulator's conduction edge over the channel's valence edge is 0.32 eV below one group's measured value, and the barrier for holes is 0.75 eV above one group's measured value. This design may miss by another amount.", "quench_ps": 13.8, "partly_crystallised": false, "strongest_bragg_peak_of_the_cations": 0.228, "barriers_ev": {"electrons": 1.791, "holes": 0.849}, "r2scan_gap_at_one_k_point_ev": 2.228, "largest_force_left_ev_angstrom": 0.079, "structure_from_learned_potential": {"lattice_angstrom": [[9.567, 5.524, 0.0], [-9.567, 5.524, 0.0], [0.0, 0.0, 45.774]], "sites_fractional": [["Ga", 0.0023, 0.4971, 0.6105], ["Ga", 0.1698, 0.8314, 0.6104], ["Ga", 0.0043, 0.0002, 0.6134], ["Ga", 0.1684, 0.3293, 0.6127], ["Ga", 0.3386, 0.666, 0.6091], ["Ga", 0.3354, 0.164, 0.6146], ["Ga", 0.5024, 0.4966, 0.6128], ["Ga", 0.6667, 0.8305, 0.6117], ["Ga", 0.4977, 0.9942, 0.6138], ["Ga", 0.6693, 0.3314, 0.6152], ["Ga", 0.8362, 0.6649, 0.6133], ["Ga", 0.8359, 0.1656, 0.6133], ["N", 0.1688, 0.6638, 0.5977], ["N", 0.3354, 0.0003, 0.5988], ["N", 0.1706, 0.1642, 0.5992], ["N", 0.3351, 0.4942, 0.598], ["N", 0.505, 0.8357, 0.5973], ["N", 0.5028, 0.3289, 0.6002], ["N", 0.6693, 0.664, 0.5992], ["N", 0.8363, 0.9995, 0.5995], ["N", 0.6669, 0.1641, 0.6007], ["N", 0.8326, 0.4969, 0.5991], ["N", 0.0007, 0.8322, 0.5992], ["N", 0.0021, 0.3296, 0.5988], ["Ga", 0.1669, 0.6663, 0.5552], ["Ga", 0.3343, 0.001, 0.5562], ["Ga", 0.1676, 0.1662, 0.5564], ["Ga", 0.3336, 0.4985, 0.5558], ["Ga", 0.5013, 0.8347, 0.5554], ["Ga", 0.5004, 0.3323, 0.5569], ["Ga", 0.6669, 0.6662, 0.5563], ["Ga", 0.834, 0.0003, 0.5565], ["Ga", 0.6665, 0.1664, 0.5571], ["Ga", 0.8322, 0.4993, 0.5563], ["Ga", 0.9995, 0.8333, 0.5562], ["Ga", 0.0005, 0.3323, 0.556], ["N", 0.0, 0.5, 0.5422], ["N", 0.1667, 0.8333, 0.5422], ["N", 0.0, 0.0, 0.5422], ["N", 0.1667, 0.3333, 0.5422], ["N", 0.3333, 0.6667, 0.5422], ["N", 0.3333, 0.1667, 0.5422], ["N", 0.5, 0.5, 0.5422], ["N", 0.6667, 0.8333, 0.5422], ["N", 0.5, 0.0, 0.5422], ["N", 0.6667, 0.3333, 0.5422], ["N", 0.8333, 0.6667, 0.5422], ["N", 0.8333, 0.1667, 0.5422], ["Ga", 0.0, 0.5, 0.4995], ["Ga", 0.1667, 0.8333, 0.4995], ["Ga", 0.0, 0.0, 0.4995], ["Ga", 0.1667, 0.3333, 0.4995], ["Ga", 0.3333, 0.6667, 0.4995], ["Ga", 0.3333, 0.1667, 0.4995], ["Ga", 0.5, 0.5, 0.4995], ["Ga", 0.6667, 0.8333, 0.4995], ["Ga", 0.5, 0.0, 0.4995], ["Ga", 0.6667, 0.3333, 0.4995], ["Ga", 0.8333, 0.6667, 0.4995], ["Ga", 0.8333, 0.1667, 0.4995], ["N", 0.1667, 0.6667, 0.4855], ["N", 0.3333, 1.0, 0.4855], ["N", 0.1667, 0.1667, 0.4855], ["N", 0.3333, 0.5, 0.4855], ["N", 0.5, 0.8333, 0.4855], ["N", 0.5, 0.3333, 0.4855], ["N", 0.6667, 0.6667, 0.4855], ["N", 0.8333, 1.0, 0.4855], ["N", 0.6667, 0.1667, 0.4855], ["N", 0.8333, 0.5, 0.4855], ["N", 0.0, 0.8333, 0.4855], ["N", 1.0, 0.3333, 0.4855], ["Ga", 0.1667, 0.6667, 0.4427], ["Ga", 0.3333, 1.0, 0.4427], ["Ga", 0.1667, 0.1667, 0.4427], ["Ga", 0.3333, 0.5, 0.4427], ["Ga", 0.5, 0.8333, 0.4427], ["Ga", 0.5, 0.3333, 0.4427], ["Ga", 0.6667, 0.6667, 0.4427], ["Ga", 0.8333, 1.0, 0.4427], ["Ga", 0.6667, 0.1667, 0.4427], ["Ga", 0.8333, 0.5, 0.4427], ["Ga", 0.0, 0.8333, 0.4427], ["Ga", 1.0, 0.3333, 0.4427], ["N", 0.0, 0.5, 0.4288], ["N", 0.1667, 0.8333, 0.4288], ["N", 0.0, 0.0, 0.4288], ["N", 0.1667, 0.3333, 0.4288], ["N", 0.3333, 0.6667, 0.4288], ["N", 0.3333, 0.1667, 0.4288], ["N", 0.5, 0.5, 0.4288], ["N", 0.6667, 0.8333, 0.4288], ["N", 0.5, 0.0, 0.4288], ["N", 0.6667, 0.3333, 0.4288], ["N", 0.8333, 0.6667, 0.4288], ["N", 0.8333, 0.1667, 0.4288], ["Ga", 0.0, 0.5, 0.386], ["Ga", 0.1667, 0.8333, 0.386], ["Ga", 0.0, 0.0, 0.386], ["Ga", 0.1667, 0.3333, 0.386], ["Ga", 0.3333, 0.6667, 0.386], ["Ga", 0.3333, 0.1667, 0.386], ["Ga", 0.5, 0.5, 0.386], ["Ga", 0.6667, 0.8333, 0.386], ["Ga", 0.5, 0.0, 0.386], ["Ga", 0.6667, 0.3333, 0.386], ["Ga", 0.8333, 0.6667, 0.386], ["Ga", 0.8333, 0.1667, 0.386], ["N", 0.1667, 0.6667, 0.372], ["N", 0.3333, 1.0, 0.372], ["N", 0.1667, 0.1667, 0.372], ["N", 0.3333, 0.5, 0.372], ["N", 0.5, 0.8333, 0.372], ["N", 0.5, 0.3333, 0.372], ["N", 0.6667, 0.6667, 0.372], ["N", 0.8333, 1.0, 0.372], ["N", 0.6667, 0.1667, 0.372], ["N", 0.8333, 0.5, 0.372], ["N", 0.0, 0.8333, 0.372], ["N", 1.0, 0.3333, 0.372], ["H", 0.3333, 1.0, 0.3497], ["H", 0.1667, 0.1667, 0.3497], ["H", 0.3333, 0.5, 0.3497], ["H", 0.5, 0.8333, 0.3497], ["H", 0.6667, 0.6667, 0.3497], ["H", 0.6667, 0.1667, 0.3497], ["H", 0.8333, 0.5, 0.3497], ["H", 0.0, 0.8333, 0.3497], ["H", 1.0, 0.3333, 0.3497], ["Ga", 0.0004, 0.5003, 0.0002], ["Ga", 0.1706, 0.836, 0.0009], ["Ga", 0.0005, 0.998, 0.0004], ["Ga", 0.1686, 0.3332, 0.0003], ["Ga", 0.3336, 0.6666, 0.9982], ["Ga", 0.3344, 0.169, 0.0007], ["Ga", 0.5016, 0.5012, 0.0005], ["Ga", 0.6676, 0.8357, 0.9987], ["Ga", 0.5035, 0.0013, 0.999], ["Ga", 0.6695, 0.3347, 0.0007], ["Ga", 0.8371, 0.6672, 0.9999], ["Ga", 0.8341, 0.1644, 0.0001], ["N", 0.1683, 0.6672, 0.0136], ["N", 0.3377, 0.0028, 0.0137], ["N", 0.1671, 0.1666, 0.0144], ["N", 0.3344, 0.5004, 0.0138], ["N", 0.499, 0.8333, 0.0133], ["N", 0.5019, 0.3347, 0.0142], ["N", 0.6696, 0.6693, 0.0131], ["N", 0.8333, 0.9989, 0.0141], ["N", 0.6684, 0.1664, 0.0137], ["N", 0.8358, 0.5012, 0.0149], ["N", 0.0026, 0.8334, 0.0142], ["N", 0.0009, 0.3329, 0.0135], ["Ga", 0.1673, 0.6666, 0.0564], ["Ga", 0.3344, 0.0005, 0.0566], ["Ga", 0.1667, 0.1667, 0.0568], ["Ga", 0.3335, 0.5004, 0.0565], ["Ga", 0.4997, 0.8332, 0.0561], ["Ga", 0.5004, 0.3337, 0.0568], ["Ga", 0.6674, 0.6675, 0.0562], ["Ga", 0.833, 0.9996, 0.0566], ["Ga", 0.6668, 0.1664, 0.0565], ["Ga", 0.8339, 0.5004, 0.057], ["Ga", 0.0002, 0.8332, 0.0568], ["Ga", 0.0, 0.3332, 0.0565], ["N", 0.0, 0.5, 0.0707], ["N", 0.1667, 0.8333, 0.0707], ["N", 0.0, 0.0, 0.0707], ["N", 0.1667, 0.3333, 0.0707], ["N", 0.3333, 0.6667, 0.0707], ["N", 0.3333, 0.1667, 0.0707], ["N", 0.5, 0.5, 0.0707], ["N", 0.6667, 0.8333, 0.0707], ["N", 0.5, 0.0, 0.0707], ["N", 0.6667, 0.3333, 0.0707], ["N", 0.8333, 0.6667, 0.0707], ["N", 0.8333, 0.1667, 0.0707], ["Ga", 0.0, 0.5, 0.1135], ["Ga", 0.1667, 0.8333, 0.1135], ["Ga", 0.0, 0.0, 0.1135], ["Ga", 0.1667, 0.3333, 0.1135], ["Ga", 0.3333, 0.6667, 0.1135], ["Ga", 0.3333, 0.1667, 0.1135], ["Ga", 0.5, 0.5, 0.1135], ["Ga", 0.6667, 0.8333, 0.1135], ["Ga", 0.5, 0.0, 0.1135], ["Ga", 0.6667, 0.3333, 0.1135], ["Ga", 0.8333, 0.6667, 0.1135], ["Ga", 0.8333, 0.1667, 0.1135], ["N", 0.1667, 0.6667, 0.1275], ["N", 0.3333, 1.0, 0.1275], ["N", 0.1667, 0.1667, 0.1275], ["N", 0.3333, 0.5, 0.1275], ["N", 0.5, 0.8333, 0.1275], ["N", 0.5, 0.3333, 0.1275], ["N", 0.6667, 0.6667, 0.1275], ["N", 0.8333, 1.0, 0.1275], ["N", 0.6667, 0.1667, 0.1275], ["N", 0.8333, 0.5, 0.1275], ["N", 0.0, 0.8333, 0.1275], ["N", 1.0, 0.3333, 0.1275], ["Ga", 0.1667, 0.6667, 0.1702], ["Ga", 0.3333, 1.0, 0.1702], ["Ga", 0.1667, 0.1667, 0.1702], ["Ga", 0.3333, 0.5, 0.1702], ["Ga", 0.5, 0.8333, 0.1702], ["Ga", 0.5, 0.3333, 0.1702], ["Ga", 0.6667, 0.6667, 0.1702], ["Ga", 0.8333, 1.0, 0.1702], ["Ga", 0.6667, 0.1667, 0.1702], ["Ga", 0.8333, 0.5, 0.1702], ["Ga", 0.0, 0.8333, 0.1702], ["Ga", 1.0, 0.3333, 0.1702], ["N", 0.0, 0.5, 0.1842], ["N", 0.1667, 0.8333, 0.1842], ["N", 0.0, 0.0, 0.1842], ["N", 0.1667, 0.3333, 0.1842], ["N", 0.3333, 0.6667, 0.1842], ["N", 0.3333, 0.1667, 0.1842], ["N", 0.5, 0.5, 0.1842], ["N", 0.6667, 0.8333, 0.1842], ["N", 0.5, 0.0, 0.1842], ["N", 0.6667, 0.3333, 0.1842], ["N", 0.8333, 0.6667, 0.1842], ["N", 0.8333, 0.1667, 0.1842], ["Ga", 0.0, 0.5, 0.227], ["Ga", 0.1667, 0.8333, 0.227], ["Ga", 0.0, 0.0, 0.227], ["Ga", 0.1667, 0.3333, 0.227], ["Ga", 0.3333, 0.6667, 0.227], ["Ga", 0.3333, 0.1667, 0.227], ["Ga", 0.5, 0.5, 0.227], ["Ga", 0.6667, 0.8333, 0.227], ["Ga", 0.5, 0.0, 0.227], ["Ga", 0.6667, 0.3333, 0.227], ["Ga", 0.8333, 0.6667, 0.227], ["Ga", 0.8333, 0.1667, 0.227], ["N", 0.1667, 0.6667, 0.2409], ["N", 0.3333, 1.0, 0.2409], ["N", 0.1667, 0.1667, 0.2409], ["N", 0.3333, 0.5, 0.2409], ["N", 0.5, 0.8333, 0.2409], ["N", 0.5, 0.3333, 0.2409], ["N", 0.6667, 0.6667, 0.2409], ["N", 0.8333, 1.0, 0.2409], ["N", 0.6667, 0.1667, 0.2409], ["N", 0.8333, 0.5, 0.2409], ["N", 0.0, 0.8333, 0.2409], ["N", 1.0, 0.3333, 0.2409], ["H", 0.3333, 1.0, 0.2632], ["H", 0.1667, 0.1667, 0.2632], ["H", 0.3333, 0.5, 0.2632], ["H", 0.5, 0.8333, 0.2632], ["H", 0.6667, 0.6667, 0.2632], ["H", 0.6667, 0.1667, 0.2632], ["H", 0.8333, 0.5, 0.2632], ["H", 0.0, 0.8333, 0.2632], ["H", 1.0, 0.3333, 0.2632], ["O", 0.8186, 0.0633, 0.8452], ["Zr", 0.1747, 0.1731, 0.6835], ["Zr", 0.212, 0.9085, 0.8606], ["Zr", 0.8931, 0.222, 0.8727], ["Zr", 0.0143, 0.6631, 0.6753], ["O", 0.4628, 0.9599, 0.6533], ["O", 0.986, 0.7709, 0.9007], ["O", 0.7068, 0.1798, 0.9051], ["O", 0.683, 0.4596, 0.846], ["O", 0.3466, 0.5955, 0.7576], ["O", 0.1688, 0.7343, 0.7618], ["Sc", 0.9383, 0.2006, 0.7421], ["O", 0.6232, 0.6981, 0.7559], ["O", 0.0812, 0.2884, 0.8592], ["Zr", 0.0899, 0.6663, 0.8046], ["Sc", 0.0262, 0.6918, 0.9386], ["Sc", 0.8311, 0.7168, 0.8156], ["O", 0.6794, 0.3302, 0.6577], ["O", 0.4863, 0.055, 0.7655], ["Zr", 0.2136, 0.3937, 0.7861], ["O", 0.7983, 0.2324, 0.7175], ["O", 0.6483, 0.8439, 0.9588], ["O", 0.6921, 0.3523, 0.9612], ["O", 0.6044, 0.1829, 0.8456], ["O", 0.8559, 0.8983, 0.7953], ["Sc", 0.5178, 0.3326, 0.6847], ["O", 0.7563, 0.0191, 0.7529], ["O", 0.1828, 0.8471, 0.9598], ["O", 0.055, 0.8375, 0.8025], ["O", 0.7506, 0.1979, 0.7957], ["O", 0.8247, 0.7791, 0.8549], ["Zr", 0.4855, 0.4103, 0.8194], ["O", 0.135, 0.7926, 0.7061], ["Sc", 0.7995, 0.8618, 0.7466], ["O", 0.8498, 0.0162, 0.9066], ["O", 0.5539, 0.2933, 0.7968], ["O", 0.9962, 0.1332, 0.7062], ["O", 0.6267, 0.6122, 0.8086], ["O", 0.5104, 0.6573, 0.6972], ["O", 0.6685, 0.6601, 0.9126], ["Sc", 0.6782, 0.5056, 0.9373], ["O", 0.5042, 0.4983, 0.9594], ["Zr", 0.8433, 0.3326, 0.679], ["Sc", 0.2129, 0.2243, 0.8614], ["Sc", 0.4824, 0.5324, 0.7342], ["O", 0.0974, 0.701, 0.8491], ["O", 0.8845, 0.5602, 0.8027], ["O", 0.8332, 0.1594, 0.9587], ["O", 0.996, 0.9058, 0.7497], ["Zr", 0.651, 0.9943, 0.9299], ["O", 0.9951, 0.0025, 0.9607], ["O", 0.3359, 0.4932, 0.9137], ["Zr", 0.3466, 0.3316, 0.9319], ["Zr", 0.8328, 0.8186, 0.8951], ["O", 0.2304, 0.0567, 0.7086], ["O", 0.628, 0.503, 0.7079], ["O", 0.0129, 0.0238, 0.6541], ["Sc", 0.6804, 0.6576, 0.6788], ["O", 0.335, 0.1557, 0.6564], ["O", 0.507, 0.0127, 0.9574], ["O", 0.1022, 0.61, 0.9079], ["O", 0.8804, 0.3852, 0.8559], ["Sc", 0.305, 0.9671, 0.6793], ["Zr", 0.5965, 0.0686, 0.7299], ["Sc", 0.9591, 0.5709, 0.8785], ["Zr", 0.8334, 0.992, 0.6781], ["O", 0.1687, 0.3251, 0.959], ["O", 0.185, 0.3267, 0.6532], ["O", 0.8451, 0.1754, 0.6548], ["O", 0.8489, 0.6639, 0.6548], ["O", 0.5763, 0.8975, 0.8042], ["O", 0.3324, 0.9323, 0.8279], ["O", 0.4248, 0.3075, 0.8589], ["Zr", 0.7858, 0.0388, 0.8033], ["O", 0.0174, 0.1736, 0.7827], ["O", 0.6781, 0.8317, 0.6523], ["O", 0.1273, 0.0248, 0.8467], ["O", 0.4015, 0.3825, 0.7658], ["O", 0.3321, 0.17, 0.96], ["O", 0.8499, 0.6576, 0.9596], ["Sc", 0.5, 0.673, 0.9328], ["O", 0.3704, 0.5196, 0.8139], ["O", 0.2522, 0.0781, 0.7713], ["O", 0.5337, 0.8336, 0.9074], ["O", 0.3282, 0.647, 0.9582], ["Sc", 0.5169, 0.0538, 0.8099], ["O", 0.6571, 0.9671, 0.6984], ["Zr", 0.4731, 0.8117, 0.6811], ["O", 0.168, 0.8187, 0.6506], ["Sc", 0.1702, 0.5013, 0.932], ["O", 0.9918, 0.3167, 0.9143], ["O", 0.0049, 0.5023, 0.9593], ["O", 0.5127, 0.3355, 0.914], ["Sc", 0.3392, 0.0122, 0.9392], ["O", 0.268, 0.6244, 0.697], ["Sc", 0.3376, 0.5023, 0.6728], ["Zr", 0.009, 0.1485, 0.9353], ["O", 0.9665, 0.5076, 0.7052], ["O", 0.4111, 0.9159, 0.71], ["O", 0.9915, 0.4925, 0.6509], ["Sc", 0.7575, 0.3574, 0.8181], ["O", 0.1768, 0.1863, 0.9082], ["O", 0.1081, 0.386, 0.7432], ["O", 0.2449, 0.2509, 0.8139], ["O", 0.3408, 0.3525, 0.7009], ["Sc", 0.8301, 0.3307, 0.9361], ["Zr", 0.6093, 0.3111, 0.8768], ["Sc", 0.5105, 0.6936, 0.7919], ["O", 0.5317, 0.2102, 0.7172], ["Sc", 0.4462, 0.2237, 0.7592], ["O", 0.7922, 0.4625, 0.9068], ["Zr", 0.1638, 0.9064, 0.7437], ["Zr", 0.1763, 0.5873, 0.735], ["O", 0.3795, 0.668, 0.6474], ["Zr", 0.0939, 0.0396, 0.7998], ["O", 0.3202, 0.9923, 0.8966], ["O", 0.5126, 0.4896, 0.6533], ["O", 0.119, 0.5046, 0.7963], ["O", 0.8147, 0.8315, 0.7023]]}, "structure_after_r2scan": {"lattice_angstrom": [[9.567, 5.524, 0.0], [-9.567, 5.524, 0.0], [0.0, 0.0, 45.774]], "sites_fractional": [["Ga", 0.0011, 0.4991, 0.6111], ["Ga", 0.1683, 0.8328, 0.6105], ["Ga", 0.0025, 0.0028, 0.6141], ["Ga", 0.1673, 0.3325, 0.6129], ["Ga", 0.3376, 0.6688, 0.6096], ["Ga", 0.3335, 0.1665, 0.6145], ["Ga", 0.5009, 0.4995, 0.6134], ["Ga", 0.6665, 0.8335, 0.612], ["Ga", 0.4959, 0.9966, 0.6142], ["Ga", 0.6674, 0.3339, 0.6155], ["Ga", 0.8347, 0.667, 0.6137], ["Ga", 0.8344, 0.1684, 0.6138], ["N", 0.1675, 0.6652, 0.5977], ["N", 0.334, 0.0025, 0.5988], ["N", 0.1689, 0.1667, 0.5993], ["N", 0.3344, 0.4976, 0.5983], ["N", 0.5041, 0.8381, 0.5976], ["N", 0.5014, 0.3318, 0.6003], ["N", 0.6682, 0.6663, 0.5993], ["N", 0.8356, 0.0026, 0.5995], ["N", 0.6654, 0.1665, 0.6008], ["N", 0.8316, 0.4991, 0.5993], ["N", 0.9994, 0.8347, 0.5994], ["N", 0.0008, 0.3319, 0.5989], ["Ga", 0.1666, 0.6663, 0.5554], ["Ga", 0.3342, 0.0013, 0.5563], ["Ga", 0.1673, 0.1665, 0.5567], ["Ga", 0.3335, 0.4989, 0.556], ["Ga", 0.5012, 0.835, 0.5557], ["Ga", 0.5003, 0.3328, 0.5571], ["Ga", 0.6669, 0.6664, 0.5565], ["Ga", 0.8341, 0.0008, 0.5567], ["Ga", 0.6663, 0.1667, 0.5573], ["Ga", 0.8321, 0.4996, 0.5565], ["Ga", 0.9992, 0.8337, 0.5565], ["Ga", 0.0002, 0.3327, 0.5562], ["N", 0.0, 0.5, 0.5422], ["N", 0.1667, 0.8333, 0.5422], ["N", 0.0, 0.0, 0.5422], ["N", 0.1667, 0.3333, 0.5422], ["N", 0.3333, 0.6667, 0.5422], ["N", 0.3333, 0.1667, 0.5422], ["N", 0.5, 0.5, 0.5422], ["N", 0.6667, 0.8333, 0.5422], ["N", 0.5, 0.0, 0.5422], ["N", 0.6667, 0.3333, 0.5422], ["N", 0.8333, 0.6667, 0.5422], ["N", 0.8333, 0.1667, 0.5422], ["Ga", 0.0, 0.5, 0.4995], ["Ga", 0.1667, 0.8333, 0.4995], ["Ga", 0.0, 0.0, 0.4995], ["Ga", 0.1667, 0.3333, 0.4995], ["Ga", 0.3333, 0.6667, 0.4995], ["Ga", 0.3333, 0.1667, 0.4995], ["Ga", 0.5, 0.5, 0.4995], ["Ga", 0.6667, 0.8333, 0.4995], ["Ga", 0.5, 0.0, 0.4995], ["Ga", 0.6667, 0.3333, 0.4995], ["Ga", 0.8333, 0.6667, 0.4995], ["Ga", 0.8333, 0.1667, 0.4995], ["N", 0.1667, 0.6667, 0.4855], ["N", 0.3333, 1.0, 0.4855], ["N", 0.1667, 0.1667, 0.4855], ["N", 0.3333, 0.5, 0.4855], ["N", 0.5, 0.8333, 0.4855], ["N", 0.5, 0.3333, 0.4855], ["N", 0.6667, 0.6667, 0.4855], ["N", 0.8333, 1.0, 0.4855], ["N", 0.6667, 0.1667, 0.4855], ["N", 0.8333, 0.5, 0.4855], ["N", 0.0, 0.8333, 0.4855], ["N", 1.0, 0.3333, 0.4855], ["Ga", 0.1667, 0.6667, 0.4427], ["Ga", 0.3333, 1.0, 0.4427], ["Ga", 0.1667, 0.1667, 0.4427], ["Ga", 0.3333, 0.5, 0.4427], ["Ga", 0.5, 0.8333, 0.4427], ["Ga", 0.5, 0.3333, 0.4427], ["Ga", 0.6667, 0.6667, 0.4427], ["Ga", 0.8333, 1.0, 0.4427], ["Ga", 0.6667, 0.1667, 0.4427], ["Ga", 0.8333, 0.5, 0.4427], ["Ga", 0.0, 0.8333, 0.4427], ["Ga", 1.0, 0.3333, 0.4427], ["N", 0.0, 0.5, 0.4288], ["N", 0.1667, 0.8333, 0.4288], ["N", 0.0, 0.0, 0.4288], ["N", 0.1667, 0.3333, 0.4288], ["N", 0.3333, 0.6667, 0.4288], ["N", 0.3333, 0.1667, 0.4288], ["N", 0.5, 0.5, 0.4288], ["N", 0.6667, 0.8333, 0.4288], ["N", 0.5, 0.0, 0.4288], ["N", 0.6667, 0.3333, 0.4288], ["N", 0.8333, 0.6667, 0.4288], ["N", 0.8333, 0.1667, 0.4288], ["Ga", 0.0, 0.5, 0.386], ["Ga", 0.1667, 0.8333, 0.386], ["Ga", 0.0, 0.0, 0.386], ["Ga", 0.1667, 0.3333, 0.386], ["Ga", 0.3333, 0.6667, 0.386], ["Ga", 0.3333, 0.1667, 0.386], ["Ga", 0.5, 0.5, 0.386], ["Ga", 0.6667, 0.8333, 0.386], ["Ga", 0.5, 0.0, 0.386], ["Ga", 0.6667, 0.3333, 0.386], ["Ga", 0.8333, 0.6667, 0.386], ["Ga", 0.8333, 0.1667, 0.386], ["N", 0.1667, 0.6667, 0.372], ["N", 0.3333, 1.0, 0.372], ["N", 0.1667, 0.1667, 0.372], ["N", 0.3333, 0.5, 0.372], ["N", 0.5, 0.8333, 0.372], ["N", 0.5, 0.3333, 0.372], ["N", 0.6667, 0.6667, 0.372], ["N", 0.8333, 1.0, 0.372], ["N", 0.6667, 0.1667, 0.372], ["N", 0.8333, 0.5, 0.372], ["N", 0.0, 0.8333, 0.372], ["N", 1.0, 0.3333, 0.372], ["H", 0.3333, 1.0, 0.3497], ["H", 0.1667, 0.1667, 0.3497], ["H", 0.3333, 0.5, 0.3497], ["H", 0.5, 0.8333, 0.3497], ["H", 0.6667, 0.6667, 0.3497], ["H", 0.6667, 0.1667, 0.3497], ["H", 0.8333, 0.5, 0.3497], ["H", 0.0, 0.8333, 0.3497], ["H", 1.0, 0.3333, 0.3497], ["Ga", 0.9981, 0.4999, 0.0001], ["Ga", 0.1681, 0.8353, 0.0006], ["Ga", 0.9982, 0.998, 0.0003], ["Ga", 0.1659, 0.3324, 0.0002], ["Ga", 0.331, 0.6656, 0.9982], ["Ga", 0.3316, 0.168, 0.0005], ["Ga", 0.4985, 0.5001, 0.0005], ["Ga", 0.6647, 0.8349, 0.9987], ["Ga", 0.5, 0.0005, 0.9987], ["Ga", 0.6673, 0.3342, 0.0011], ["Ga", 0.8344, 0.6664, 0.0001], ["Ga", 0.8312, 0.1637, 0.0001], ["N", 0.1662, 0.667, 0.0136], ["N", 0.335, 0.002, 0.0136], ["N", 0.165, 0.1662, 0.0144], ["N", 0.3318, 0.4996, 0.0138], ["N", 0.4966, 0.8329, 0.0132], ["N", 0.4993, 0.3337, 0.0142], ["N", 0.6668, 0.6684, 0.0131], ["N", 0.8309, 0.9982, 0.0141], ["N", 0.6655, 0.1651, 0.0138], ["N", 0.834, 0.5009, 0.0151], ["N", 0.0005, 0.8332, 0.0141], ["N", 0.9985, 0.3323, 0.0135], ["Ga", 0.167, 0.6666, 0.0563], ["Ga", 0.3341, 0.0004, 0.0565], ["Ga", 0.1664, 0.1667, 0.0567], ["Ga", 0.3331, 0.5002, 0.0564], ["Ga", 0.4993, 0.8332, 0.0559], ["Ga", 0.4999, 0.3335, 0.0567], ["Ga", 0.667, 0.6674, 0.0562], ["Ga", 0.8327, 0.9995, 0.0565], ["Ga", 0.6663, 0.166, 0.0565], ["Ga", 0.8338, 0.5004, 0.057], ["Ga", 0.0, 0.8333, 0.0566], ["Ga", 0.9998, 0.3332, 0.0564], ["N", 0.0, 0.5, 0.0707], ["N", 0.1667, 0.8333, 0.0707], ["N", 0.0, 0.0, 0.0707], ["N", 0.1667, 0.3333, 0.0707], ["N", 0.3333, 0.6667, 0.0707], ["N", 0.3333, 0.1667, 0.0707], ["N", 0.5, 0.5, 0.0707], ["N", 0.6667, 0.8333, 0.0707], ["N", 0.5, 0.0, 0.0707], ["N", 0.6667, 0.3333, 0.0707], ["N", 0.8333, 0.6667, 0.0707], ["N", 0.8333, 0.1667, 0.0707], ["Ga", 0.0, 0.5, 0.1135], ["Ga", 0.1667, 0.8333, 0.1135], ["Ga", 0.0, 0.0, 0.1135], ["Ga", 0.1667, 0.3333, 0.1135], ["Ga", 0.3333, 0.6667, 0.1135], ["Ga", 0.3333, 0.1667, 0.1135], ["Ga", 0.5, 0.5, 0.1135], ["Ga", 0.6667, 0.8333, 0.1135], ["Ga", 0.5, 0.0, 0.1135], ["Ga", 0.6667, 0.3333, 0.1135], ["Ga", 0.8333, 0.6667, 0.1135], ["Ga", 0.8333, 0.1667, 0.1135], ["N", 0.1667, 0.6667, 0.1275], ["N", 0.3333, 1.0, 0.1275], ["N", 0.1667, 0.1667, 0.1275], ["N", 0.3333, 0.5, 0.1275], ["N", 0.5, 0.8333, 0.1275], ["N", 0.5, 0.3333, 0.1275], ["N", 0.6667, 0.6667, 0.1275], ["N", 0.8333, 1.0, 0.1275], ["N", 0.6667, 0.1667, 0.1275], ["N", 0.8333, 0.5, 0.1275], ["N", 0.0, 0.8333, 0.1275], ["N", 1.0, 0.3333, 0.1275], ["Ga", 0.1667, 0.6667, 0.1702], ["Ga", 0.3333, 1.0, 0.1702], ["Ga", 0.1667, 0.1667, 0.1702], ["Ga", 0.3333, 0.5, 0.1702], ["Ga", 0.5, 0.8333, 0.1702], ["Ga", 0.5, 0.3333, 0.1702], ["Ga", 0.6667, 0.6667, 0.1702], ["Ga", 0.8333, 1.0, 0.1702], ["Ga", 0.6667, 0.1667, 0.1702], ["Ga", 0.8333, 0.5, 0.1702], ["Ga", 0.0, 0.8333, 0.1702], ["Ga", 1.0, 0.3333, 0.1702], ["N", 0.0, 0.5, 0.1842], ["N", 0.1667, 0.8333, 0.1842], ["N", 0.0, 0.0, 0.1842], ["N", 0.1667, 0.3333, 0.1842], ["N", 0.3333, 0.6667, 0.1842], ["N", 0.3333, 0.1667, 0.1842], ["N", 0.5, 0.5, 0.1842], ["N", 0.6667, 0.8333, 0.1842], ["N", 0.5, 0.0, 0.1842], ["N", 0.6667, 0.3333, 0.1842], ["N", 0.8333, 0.6667, 0.1842], ["N", 0.8333, 0.1667, 0.1842], ["Ga", 0.0, 0.5, 0.227], ["Ga", 0.1667, 0.8333, 0.227], ["Ga", 0.0, 0.0, 0.227], ["Ga", 0.1667, 0.3333, 0.227], ["Ga", 0.3333, 0.6667, 0.227], ["Ga", 0.3333, 0.1667, 0.227], ["Ga", 0.5, 0.5, 0.227], ["Ga", 0.6667, 0.8333, 0.227], ["Ga", 0.5, 0.0, 0.227], ["Ga", 0.6667, 0.3333, 0.227], ["Ga", 0.8333, 0.6667, 0.227], ["Ga", 0.8333, 0.1667, 0.227], ["N", 0.1667, 0.6667, 0.2409], ["N", 0.3333, 1.0, 0.2409], ["N", 0.1667, 0.1667, 0.2409], ["N", 0.3333, 0.5, 0.2409], ["N", 0.5, 0.8333, 0.2409], ["N", 0.5, 0.3333, 0.2409], ["N", 0.6667, 0.6667, 0.2409], ["N", 0.8333, 1.0, 0.2409], ["N", 0.6667, 0.1667, 0.2409], ["N", 0.8333, 0.5, 0.2409], ["N", 0.0, 0.8333, 0.2409], ["N", 1.0, 0.3333, 0.2409], ["H", 0.3333, 1.0, 0.2632], ["H", 0.1667, 0.1667, 0.2632], ["H", 0.3333, 0.5, 0.2632], ["H", 0.5, 0.8333, 0.2632], ["H", 0.6667, 0.6667, 0.2632], ["H", 0.6667, 0.1667, 0.2632], ["H", 0.8333, 0.5, 0.2632], ["H", 0.0, 0.8333, 0.2632], ["H", 1.0, 0.3333, 0.2632], ["O", 0.8047, 0.0638, 0.8452], ["Zr", 0.1696, 0.1817, 0.6836], ["Zr", 0.1915, 0.9041, 0.8596], ["Zr", 0.8791, 0.2203, 0.873], ["Zr", 0.0091, 0.6679, 0.6758], ["O", 0.4577, 0.9671, 0.6537], ["O", 0.9754, 0.7674, 0.9002], ["O", 0.6985, 0.178, 0.9053], ["O", 0.6705, 0.4621, 0.8464], ["O", 0.3493, 0.6102, 0.7576], ["O", 0.1566, 0.7442, 0.761], ["Sc", 0.9352, 0.2064, 0.7422], ["O", 0.6208, 0.7022, 0.7571], ["O", 0.0682, 0.2917, 0.8594], ["Zr", 0.077, 0.6692, 0.8038], ["Sc", 0.0185, 0.691, 0.9383], ["Sc", 0.8187, 0.7189, 0.8157], ["O", 0.6729, 0.3353, 0.6577], ["O", 0.4791, 0.0623, 0.7653], ["Zr", 0.2077, 0.3932, 0.7857], ["O", 0.7958, 0.2375, 0.7177], ["O", 0.6417, 0.8419, 0.9589], ["O", 0.6861, 0.3508, 0.9616], ["O", 0.5854, 0.1823, 0.8455], ["O", 0.8463, 0.902, 0.7958], ["Sc", 0.5127, 0.3414, 0.685], ["O", 0.7521, 0.0246, 0.7531], ["O", 0.1768, 0.8457, 0.9596], ["O", 0.0429, 0.8387, 0.8059], ["O", 0.738, 0.201, 0.796], ["O", 0.8157, 0.7803, 0.8551], ["Zr", 0.4741, 0.4153, 0.8209], ["O", 0.1186, 0.8126, 0.7044], ["Sc", 0.7965, 0.8672, 0.7477], ["O", 0.8413, 0.0151, 0.9068], ["O", 0.5437, 0.3024, 0.7972], ["O", 0.9912, 0.1373, 0.7062], ["O", 0.6134, 0.6164, 0.8101], ["O", 0.5031, 0.6651, 0.6974], ["O", 0.6613, 0.6577, 0.9131], ["Sc", 0.6704, 0.5031, 0.9377], ["O", 0.4965, 0.4951, 0.9596], ["Zr", 0.8371, 0.3393, 0.6793], ["Sc", 0.2008, 0.2279, 0.8615], ["Sc", 0.4802, 0.5423, 0.7342], ["O", 0.088, 0.6939, 0.8485], ["O", 0.872, 0.562, 0.8026], ["O", 0.8266, 0.1586, 0.959], ["O", 0.9992, 0.9227, 0.7522], ["Zr", 0.6445, 0.9929, 0.9301], ["O", 0.9908, 0.0048, 0.9608], ["O", 0.3294, 0.4914, 0.9137], ["Zr", 0.3386, 0.329, 0.9318], ["Zr", 0.8229, 0.8173, 0.8952], ["O", 0.2366, 0.0762, 0.7093], ["O", 0.6224, 0.5124, 0.7081], ["O", 0.0074, 0.0294, 0.6545], ["Sc", 0.6753, 0.6667, 0.6788], ["O", 0.3284, 0.1609, 0.6561], ["O", 0.4985, 0.0102, 0.9572], ["O", 0.0934, 0.6079, 0.908], ["O", 0.8594, 0.3807, 0.8566], ["Sc", 0.2959, 0.9747, 0.6785], ["Zr", 0.5913, 0.0778, 0.73], ["Sc", 0.9504, 0.5696, 0.8785], ["Zr", 0.8263, 0.9986, 0.6787], ["O", 0.1627, 0.3237, 0.959], ["O", 0.1812, 0.3345, 0.6533], ["O", 0.8388, 0.1797, 0.655], ["O", 0.843, 0.6668, 0.655], ["O", 0.5674, 0.9026, 0.8043], ["O", 0.3173, 0.9312, 0.8276], ["O", 0.4135, 0.3147, 0.8603], ["Zr", 0.7772, 0.0445, 0.8031], ["O", 0.0085, 0.1801, 0.7835], ["O", 0.6788, 0.8376, 0.6523], ["O", 0.1146, 0.0294, 0.8469], ["O", 0.3868, 0.3863, 0.7651], ["O", 0.3243, 0.1668, 0.96], ["O", 0.8432, 0.6554, 0.96], ["Sc", 0.4927, 0.6713, 0.9324], ["O", 0.3568, 0.523, 0.814], ["O", 0.2491, 0.0829, 0.7731], ["O", 0.5274, 0.8327, 0.9075], ["O", 0.3221, 0.6443, 0.9584], ["Sc", 0.5028, 0.0517, 0.8102], ["O", 0.6464, 0.9708, 0.6987], ["Zr", 0.4601, 0.8176, 0.6824], ["O", 0.1649, 0.8197, 0.6503], ["Sc", 0.1628, 0.5004, 0.9316], ["O", 0.9837, 0.3157, 0.9146], ["O", 0.9996, 0.5018, 0.9594], ["O", 0.5048, 0.3289, 0.9148], ["Sc", 0.3309, 0.0106, 0.9383], ["O", 0.2591, 0.6346, 0.6988], ["Sc", 0.3294, 0.5107, 0.6737], ["Zr", 0.0014, 0.1482, 0.935], ["O", 0.9556, 0.5136, 0.7055], ["O", 0.3998, 0.9271, 0.7104], ["O", 0.9874, 0.4944, 0.6513], ["Sc", 0.7422, 0.3598, 0.8178], ["O", 0.1685, 0.1864, 0.9081], ["O", 0.1121, 0.3866, 0.742], ["O", 0.2366, 0.2549, 0.8143], ["O", 0.3366, 0.362, 0.7007], ["Sc", 0.8225, 0.3298, 0.9362], ["Zr", 0.6002, 0.3129, 0.8769], ["Sc", 0.5019, 0.6986, 0.7925], ["O", 0.5343, 0.2248, 0.7181], ["Sc", 0.4397, 0.2315, 0.7595], ["O", 0.7855, 0.4625, 0.9076], ["Zr", 0.1654, 0.9209, 0.7429], ["Zr", 0.1745, 0.5904, 0.7384], ["O", 0.3715, 0.6748, 0.6482], ["Zr", 0.0842, 0.0412, 0.7997], ["O", 0.2984, 0.9839, 0.896], ["O", 0.5076, 0.4975, 0.6538], ["O", 0.1132, 0.5151, 0.7906], ["O", 0.8068, 0.8387, 0.7032]]}, "definitions": "The barrier for holes is the channel's valence edge less the insulator's, and that for electrons is the insulator's conduction edge less the channel's. By our own rule, the glass's valence edge passes over one filled level for every 20 anions, which in oxides usually puts it 0.2 to 0.7 eV under the highest, and with nitrogen can put it further. Its conduction edge passes over up to as many empty levels that are spread over fewer than ten atoms.", "run_times": ["r²SCAN and HSE06 on the channel's crystal (4 atoms): 11 s on 16 vCPUs (Intel Xeon).", "melt, quench and vibrations of the glass with PET-MAD, 6 runs (99 atoms): 992 to 1,340 s each on 4 vCPUs (Intel Xeon).", "r²SCAN relaxation of the glass in the DFT code, 6 runs (99 atoms): 78 to 622 s each on 16 vCPUs (AMD EPYC, Intel Xeon).", "levels of the glass in the DFT code, once with HSE06 and twice with dielectric-dependent PBE0, 6 runs (99 atoms): 232 to 508 s each on 16 vCPUs (AMD EPYC, Intel Xeon).", "melt and quench of the insulator on the channel with PET-MAD, 10 runs (287 atoms): 849 to 1,214 s each on 16 vCPUs (AMD EPYC, Intel Xeon).", "r²SCAN relaxation of the stack in the DFT code, 10 runs (377 atoms): 338 to 1,812 s each on 16 vCPUs (AMD EPYC, Intel Xeon)."]}